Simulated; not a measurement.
{"formula": "Cs2Hg3Ge2S8", "space_group": "P-1", "property": "dielectric response", "method": {"name": "r²SCAN perturbation theory for the field, and r²SCAN+rVV10 finite displacements for the vibrations, at 0 K", "program": "dft", "known_error": "In our tests against measurements, in r²SCAN, electronic permittivities of main-group and closed-shell compounds were typically 4% too high (65 crystals), and static ones under 20 were 4% off (85, mostly measured at room temperature)."}, "notes": ["The indices and the reflectance, at normal incidence, hold well below the gap and above the vibrations, and the polarisability is by Clausius and Mossotti's relation. A single permittivity is a mean over directions, and the single index and the reflectance follow from the mean electronic permittivity. The principal indices are listed lowest first, and the birefringence is their spread.", "Tensors have x along a and y in the plane of a and b, and a Born tensor is that of the atom at its site's listed position, with a row for each direction of the field. An element's sites are numbered in the structure's order.", "The listed frequencies are harmonic, at Γ and transverse, with each degenerate set given once. Stability away from Γ wasn't calculated.", "The values leave out spin–orbit coupling.", "The remaining notes are on the crystal's structure and ground state.", "The gap in r²SCAN+rVV10 is typically 20 to 30% too narrow, by our tests."], "structure": {"cell": {"a": 6.601, "b": 7.812, "c": 9.03, "alpha": 107.9, "beta": 91.8, "gamma": 108.33}, "sites": [["Cs", "2i", 0.3938, 0.5414, 0.7546], ["Hg", "1a", 0, 0, 0], ["Hg", "2i", 0.1929, 0.9265, 0.6171], ["Ge", "2i", 0.2335, 0.8355, 0.2357], ["S", "2i", -0.0007, 0.7037, 0.0122], ["S", "2i", 0.1663, 0.647, 0.3815], ["S", "2i", 0.2159, 0.1187, 0.3722], ["S", "2i", 0.4487, 0.1372, 0.8488]], "relaxed_in": "r²SCAN+rVV10", "starting_structure": "a calculated one from the Materials Cloud three-dimensional crystals database, as copied in the data set Massive Atomic Diversity"}, "values": {"static_permittivity": 11.0, "electronic_permittivity": 4.95, "ionic_permittivity": 6.08, "refractive_index": 2.23, "principal_refractive_indices": [2.121, 2.235, 2.318], "birefringence": 0.196, "reflectance_below_the_gap": 0.144, "electronic_polarisability_Å3_per_formula_unit": 56.5, "static_permittivity_tensor": [[14.2, -1.92, -1.2], [-1.92, 7.79, -0.82], [-1.2, -0.82, 11.1]], "electronic_permittivity_tensor": [[5.28, -0.21, 0.11], [-0.21, 4.55, -0.02], [0.11, -0.02, 5.03]], "born_charges_e": [{"site": "Cs", "mean": 1.42, "tensor": [[1.37, 0.07, -0.02], [0.04, 1.54, 0.07], [-0.03, 0.15, 1.34]]}, {"site": "Hg1", "mean": 1.66, "tensor": [[1.37, -0.62, -0.03], [-0.47, 2.01, -0.73], [0.01, -0.94, 1.58]]}, {"site": "Hg2", "mean": 1.95, "tensor": [[2.62, 0.01, 0.41], [-0.08, 0.97, 0.22], [-0.29, 0.29, 2.25]]}, {"site": "Ge", "mean": 2.67, "tensor": [[3.36, -0.3, -0.63], [-0.01, 1.75, -0.53], [0.67, -0.16, 2.91]]}, {"site": "S1", "mean": -1.55, "tensor": [[-1.66, 0.27, -0.56], [0.25, -1.27, 0.36], [-0.66, 0.17, -1.7]]}, {"site": "S2", "mean": -1.64, "tensor": [[-1.41, 0.13, 0.36], [0.11, -1.58, 0.19], [0.11, 0.32, -1.93]]}, {"site": "S3", "mean": -1.95, "tensor": [[-2.35, 0.6, 0.25], [0.22, -1.49, 0.05], [0.18, -0.02, -2.03]]}, {"site": "S4", "mean": -1.73, "tensor": [[-2.62, -0.47, 0.2], [-0.29, -0.94, 0], [0.02, -0.28, -1.63]]}], "infrared_active_frequencies_cm-1": [29, 39, 48, 48, 56, 59, 86, 92, 95, 122, 141, 170, 179, 224, 271, 302, 351, 353, 372, 384, 392], "permittivity_that_each_adds": [1.33, 0.32, 0.01, 0.19, 0.08, 0.58, 1.02, 0.91, 0.36, 0.0, 0.01, 0.08, 0.15, 0.27, 0.1, 0.17, 0.13, 0.04, 0.1, 0.14, 0.09], "other_optical_frequencies_cm-1": [29, 35, 46, 48, 49, 56, 82, 90, 106, 114, 129, 156, 179, 235, 272, 307, 339, 349, 369, 380, 389], "highest_polar_longitudinal_frequency_cm-1": 407}, "ground_state": {"method": "r²SCAN+rVV10", "program": "dft", "energy_above_hull_meV_per_atom": 0, "magnetic_order": "none"}, "notes_on_the_results": {"notes": ["Of the 6.08 that the ions add to the mean permittivity, 1.33 comes from the vibration at 29 cm⁻¹ (kinetic energy 80% Hg and 11% S), 1.02 from that at 86 cm⁻¹ (53% S, 17% Hg, 15% Cs and 15% Ge) and 0.91 from that at 92 cm⁻¹ (49% S, 24% Hg and 18% Ge). The polar vibrations' mean frequency, weighted by what each adds and taken over inverse squares, is 51 cm⁻¹.", "The lowest optical vibration's kinetic energy is 80% Hg and 11% S, and the highest one's 63% S and 36% Ge.", "The structure's symmetry forbids piezoelectricity."]}, "run_times": {"this_property": ["r²SCAN+rVV10 finite-difference Γ-point phonons with their ground state (15 atoms, 48 k-points): 5.6 min on 16 vCPUs (Intel Xeon).", "r²SCAN DFPT permittivity and Born charges with their ground state (15 atoms, 48 k-points, further k-points of its own for the field's response): 60 s on 16 vCPUs (AMD EPYC).", "Together these used 1.8 vCPU-hours."]}}